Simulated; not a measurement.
{"formula": "Cu2Cr3TaS8", "space_group": "R-3m", "property": "electronic permittivity and Born charges", "method": {"name": "HSE06 perturbation theory, with the ions held, on the structure from r²SCAN, in its magnetic order", "program": "dft", "known_error": "In our tests of HSE06 on 15 magnetic insulators, beside four in which it gave no value or didn't finish, the electronic permittivity was typically 6% from the measured one, and no crystal's mean error was much over 10%, except in two compounds of Eu, whose values were 20 and 51% too high."}, "notes": ["The structure's stability wasn't tested in HSE06.", "The remaining notes are on the crystal's structure and ground state.", "r²SCAN can choose the wrong magnetic order, or give one to a crystal that really has none."], "caution": "Some of these results are doubtful; see the notes after them.", "structure": {"cell": {"a": 7.084, "c": 16.985}, "sites": [["Cu", "6c", 0, 0, 0.3729], ["Cr", "9d", 0.5, 0, 0.5], ["Ta", "3a", 0, 0, 0], ["S", "6c", 0, 0, 0.2408], ["S", "18h", 0.1599, 0.8401, 0.0862]], "relaxed_in": "r²SCAN", "starting_structure": "a calculated one from the Materials Project"}, "values": {"electronic_permittivity": null, "refractive_index": null, "principal_refractive_indices": null, "birefringence": null, "reflectance_below_the_gap": null, "electronic_polarisability_Å3_per_formula_unit": null, "electronic_permittivity_tensor": null, "born_charges_e": null}, "ground_state": {"method": "r²SCAN", "program": "dft", "energy_above_hull_meV_per_atom": 0, "magnetic_order": "antiferromagnetic"}, "notes_on_the_results": {"notes": ["The numbers that follow are only as calculated, and are too unsure to count as results. The response to a field didn't converge with the k-points of our usual mesh, and a run on a finer one gave no result.", "Electronic permittivity ε∞, with the ions held: 10.02 in the plane of a and b and 10.93 along c, with a mean of 10.32. Well below the gap and above the vibrations, the mean gives a refractive index of 3.213, and the birefringence is 0.141, with the higher index for a field along c.", "Born charges in e, as means over directions: Cu +0.73, Cr +2.14 (principal values +0.61, +1.95 and +3.86), Ta +8.88 (principal values +7.32, +7.32 and +11.99), S1 −1.56 (principal values −1.80, −1.80 and −1.09), S2 −2.27 (principal values −3.54, −1.97 and −1.30).", "Where the gap without exact exchange is narrow or closed, as it is here, HSE06's electronic permittivity can be far off.", "Spin–orbit coupling closes the gap in r²SCAN, so these values, which leave it out, may be far off.", "The remaining notes are on the crystal's structure and ground state.", "Calculated moments can open a gap as narrow as this crystal's in one that is really a metal, as r²SCAN's do in TaSe₂, though a real gap may also be wider."]}, "run_times": {"this_property": ["HSE06 single point (28 atoms, 25 k-points, spin-polarised): 88 s on 16 vCPUs (AMD EPYC).", "HSE06 DFPT permittivity and Born charges with their ground state (28 atoms, 25 k-points, spin-polarised): 44 min on 32 vCPUs (AMD EPYC).", "PBEsol+U single point, 6 runs (28 atoms, 25 k-points, spin-polarised): 23 to 92 s each on 4 vCPUs (Intel Xeon), summing to 4.9 min.", "PBEsol+U single point (28 atoms, 108 k-points, spin-polarised): 10 s on 16 vCPUs (AMD EPYC).", "PBEsol+U search for the lowest filling of the orbitals (28 atoms, 2×2×2 k-mesh, spin-polarised, light settings): 42 s on 4 vCPUs (Intel Xeon).", "PBEsol+U single point with band energies, 4 runs (28 atoms, 108 k-points, spin-polarised): from 15 s (bands at 10 k-points) to 59 s (bands at 36 k-points) on 16 vCPUs, summing to 2.3 min.", "HSE06 DFPT permittivity and Born charges with their ground state, unfinished (28 atoms, 64 k-points, spin-polarised): 10 h on 32 vCPUs (AMD EPYC).", "Together these used 345 vCPU-hours."]}}